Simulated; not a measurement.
{"formula": "Ge3AsP2", "space_group": "C2/m", "property": "spin–orbit splittings at the band edges", "method": {"name": "r²SCAN with spin–orbit coupling", "program": "dft", "known_error": "In our tests on 11 semiconductors with no atom heavier than tellurium, r²SCAN's split-off energies were typically 5% under the measured ones (in Carrier and Wei, arXiv:cond-mat/0403409), while its gaps are usually too narrow, and its spin splittings have had only one test against measurement (Sakano et al., arXiv:1205.3005)."}, "notes": ["The bands, and so the gap, were made self-consistent with spin–orbit coupling, with no atom moved.", "The crystal has an inversion, which with time reversal keeps every level twofold, so no band's spins are split.", "Coordinates of k are in the reciprocal axes of the conventional cell."], "caution": "The crystal's structure or ground state is in some doubt; see the notes after the results.", "structure": {"cell": {"a": 15.792, "b": 3.677, "c": 9.457, "beta": 103.54}, "sites": [["Ge", "4i", 0.0686, 0, 0.0932], ["Ge", "4i", 0.2584, 0, 0.7122], ["Ge", "4i", 0.3699, 0, 0.5701], ["As", "4i", 0.032, 0, 0.3353], ["P", "4i", 0.3371, 0, 0.3158], ["P", "4i", 0.346, 0, 0.9484]], "relaxed_in": "r²SCAN+rVV10", "starting_structure": "a calculated one, made by putting other elements into a structure from the Materials Project or the Crystallography Open Database and relaxing it with the learned potential PET-OMat"}, "values": {"r²SCAN_gap_without_the_coupling_eV": 0.75, "r²SCAN_gap_with_the_coupling_eV": 0.74, "valence_top_at": "zone-boundary point k = (1, 0, −0.5)", "conduction_bottom_at": "near k = (0.99, 0.45, −0.5)", "valence_spin_splitting_meV": 0, "valence_spin_splitting_coefficient_α_eV_Å": 0, "conduction_spin_splitting_meV": 0, "conduction_spin_splitting_coefficient_α_eV_Å": 0}, "ground_state": {"method": "r²SCAN+rVV10", "program": "dft", "energy_above_hull_meV_per_atom": 1, "magnetic_order": "none"}, "notes_on_the_results": {"notes": ["Without the coupling, neither edge is a threefold level that lies clear of the other bands, so no split-off energy is given.", "The remaining notes are on the crystal's structure and ground state.", "At its size, the gap in r²SCAN+rVV10 is typically 20 to 40% too narrow, by our tests, and can be under half the real one."]}, "run_times": {"this_property": ["r²SCAN single point, 2 runs (12 atoms): 6 s (36 k-points) and 15 s (150 k-points) on 4 vCPUs (AMD EPYC).", "r²SCAN single point with band energies, 2 runs (12 atoms, 108 k-points): 9 s (bands at 35 k-points) and 11 s (bands at 138 k-points) on 16 vCPUs (AMD EPYC).", "r²SCAN single point with band energies, 3 runs (12 atoms, 108 k-points): from 12 s (bands at 10 k-points) to 14 s (bands at 24 k-points) on 4 vCPUs (AMD EPYC), summing to 39 s.", "r²SCAN+SOC single point with band energies (12 atoms, 60 k-points, with a search for the band edges over many further k-points): 13 s on 16 vCPUs (AMD EPYC).", "Together these used 13 vCPU-minutes."]}}